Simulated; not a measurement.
{"title": "The residual resistivity of TiSi2 (C54) with Si on sites of Ti, 11.9 for each 100 of all its sites, which is 36% of its Ti sites", "composition, at.%": {"Ti": 21.4, "Si": 78.6}, "the perfect crystal": "TiSi2 (C54), Fddd (70)", "series": ["The residual resistivity of TiSi2 (C54) with Si on sites of Ti", "The residual resistivity of TiSi2 (C54) with defects, about 12 for each 100 of all the crystal's sites", "The residual resistivity of silicides with Si on sites of the other element, about 12 for each 100 of all the crystal's sites"], "method": "The Kubo–Greenwood formula, summed by our own script on the levels and velocities of plane-wave PAW DFT in VASP 6.6.1, in r²SCAN, PBEsol and LDA, all on structures that PBEsol relaxed at 400 eV on 2×2×2 k-points. Each method has one self-consistent run on each cell, on 8 other inequivalent k-points, at 400 eV, with a Gaussian smearing of 0.1 eV and the PBE PAW datasets Si and Ti_pv. The runs have no spin, and no moments were tried. A periodic cell conducts perfectly by itself, so each one's conductivity, as a mean over directions, was summed with an added scattering rate η of 0.1 to 0.5 eV (a Lorentzian's half width), and fitted to 1/(ρ + aη) + cη. The result is the cells' mean ρ, and the extrapolation is our own. The atoms are at rest, so it leaves out phonons, as well as grain boundaries, surfaces, spin–orbit coupling and localisation beyond the cell.", "structures found by": "Three supercells of different shapes each had 70 Ti and 140 Si sites. In each, 25 random Ti atoms were replaced by Si. Each cell was shaken and relaxed on the learned potential PET-MAD, and PBEsol then relaxed its atoms and its cell. The disorder is frozen in, and wasn't annealed. We didn't calculate whether the crystal would hold so much, or would hold it in this form, so a real film may instead have other defects, clusters or a second phase.", "our tests": "We compared about 680 of our results with about 3 defects for each 100 sites, in PBEsol, with the dilute limit by another method and program, which they needn't match exactly. In hosts with ample carriers, about 530 defects with no spin gave a median of 0.99 times that limit, with four fifths between 0.78 and 1.22 times, and all between 0.3 and 2.5. Another 70 weak scatterers, whose limit is under 5 µΩ·cm, gave 0.8 to 2.3 times, and 34 that were run with spin 0.2 to 1.9. In semimetals and other hosts with few carriers, 46 gave 0.1 to 3.3 times. That leaves out the cases that we call unresolved and ten whose guests lay in another place, and no larger amount was compared. The functionals share these errors, so their spread is no bound on them.", "lab check": "This method narrowly passed its lab check on crystals. r²SCAN (or PBEsol, for three with moments) was off by a factor of 1.32 on average, where our limit for passing is 1.35, against the measured residual resistivities of 21 crystals with 2 to 26% of vacancies or solutes. It gave 0.6 to 1.3 times the measured value, but 3.5 times for one nitride whose perfect crystal is unstable. It put in the right order all ten pairs that differ only in amount, and whose measured values differ by over 20%. None had interstitials or exchanged atoms, and none was of NiAl, TiN, Ru, Mo, Rh or Ir.", "doubts": ["Some of these results are doubtful; see the notes after them."], "results": {"r²SCAN": {"the residual resistivity, in µΩ·cm": 125, "the same from each cell alone, µΩ·cm": [125, 130, 121], "the same from η of 0.2 to 0.6 eV, µΩ·cm": 125, "the same for the perfect crystal, which should give zero, µΩ·cm": 1.1, "states at the Fermi level, per eV and atom": 0.37, "the perfect crystal's states there": 0.36}, "PBEsol": {"the residual resistivity, in µΩ·cm": 122, "the same from each cell alone, µΩ·cm": [122, 126, 118], "the same from η of 0.2 to 0.6 eV, µΩ·cm": 122, "the same for the perfect crystal, which should give zero, µΩ·cm": 1.4, "states at the Fermi level, per eV and atom": 0.41, "the perfect crystal's states there": 0.39}, "LDA": {"the residual resistivity, in µΩ·cm": 123, "the same from each cell alone, µΩ·cm": [123, 128, 120], "the same from η of 0.2 to 0.6 eV, µΩ·cm": 123, "the same for the perfect crystal, which should give zero, µΩ·cm": 1.4, "states at the Fermi level, per eV and atom": 0.41, "the perfect crystal's states there": 0.4}}, "the methods' range, as % of their mean": 2, "the resistivity over the number of defects for each 100 of all the sites, µΩ·cm": {"r²SCAN": 10, "PBEsol": 10, "LDA": 10}, "each element's rough share of the states at the Fermi level within the atoms' spheres, in r²SCAN, %": {"Ti": 64, "Si": 36}, "the relaxed cells, in PBEsol": {"density, g/cm³": 3.75, "the perfect crystal's density, g/cm³": 4.18, "swelling over the perfect crystal with as many sites, % by volume (unsure by 0.5 points or more)": 3.9, "the largest principal strain of any cell against the perfect crystal, at equal volumes, % (unsure by up to 2 points)": 3.9, "rms move of the atoms from their sites, Å": 0.44, "shortest and typical distance from an atom of the first element to the nearest of the second, Å": {"Ti–Ti": [2.97, 3.17], "Ti–Si": [2.47, 2.54], "Si–Si": [2.32, 2.45]}}, "the first cell": {"vectors, Å": [[-5.026, -12.742, 4.654], [4.976, 3.873, 12.812], [-11.807, 7.969, 3.962]], "atoms, Å": [["Si", -14.93, -4.34, 10.24], ["Si", -3.66, -9.63, 6.83], ["Si", -13.93, -3.49, 12.62], ["Si", -2.31, -5.87, 8.72], ["Si", -3.72, -3.44, 6.58], ["Si", -3.46, -0.85, 6.46], ["Si", -2.33, -3.19, 8.69], ["Si", -2.14, 2.25, 8.64], ["Si", -4.3, -8.34, 13.18], ["Si", -1.17, 0.27, 6.46], ["Si", -0.83, 3.31, 6.89], ["Si", -0.01, 0.71, 8.77], ["Si", -4.63, -5.8, 13.05], ["Si", -3.74, -7.83, 10.8], ["Si", -3.46, -5.26, 10.87], ["Si", -2.18, -7.17, 13.22], ["Si", -2.35, -1.8, 13.08], ["Si", 0.46, 0.22, 12.66], ["Si", -1.35, -3.95, 10.82], ["Si", -1.15, -1.05, 10.93], ["Si", -0.12, -3.28, 13.08], ["Si", 0.22, 2.74, 12.88], ["Si", 1.51, 0.83, 10.61], ["Si", 1.35, 3.27, 10.74], ["Si", 2.84, 1.24, 12.86], ["Si", -2.44, -6.28, 17.68], ["Si", -4.09, -5.78, 6.11], ["Si", -5.42, -8.86, 5.43], ["Si", -1.24, -7.97, 15.39], ["Si", -1.25, -5.35, 15.23], ["Si", -4.99, -11.47, 4.68], ["Si", -6.23, -5.86, 5.13], ["Si", 0.62, -4.1, 16.26], ["Si", -4.01, -5.36, 2.9], ["Si", -2.45, -6.98, 4.68], ["Si", -2.44, -1.65, 4.34], ["Si", 1.1, 1.42, 6.72], ["Si", 0.63, 0.05, 3.65], ["Si", -1.22, -3.58, 2.22], ["Si", -1.2, -0.89, 2.24], ["Si", -11.8, 4.93, 8.32], ["Si", -4.36, -10.26, 9.17], ["Si", -4.62, 3.3, 8.68], ["Si", -6.0, 0.93, 6.5], ["Si", -5.84, 3.44, 5.97], ["Si", -4.65, 0.71, 8.57], ["Si", -9.16, -6.55, 12.52], ["Si", -3.58, 4.48, 6.09], ["Si", -8.47, -4.99, 10.79], ["Si", -6.86, -7.53, 12.76], ["Si", -6.94, -1.89, 12.93], ["Si", -5.88, -3.68, 10.78], ["Si", -5.86, -1.1, 10.74], ["Si", -4.75, -3.24, 12.95], ["Si", -4.61, 2.44, 12.87], ["Si", -1.5, 5.85, 14.57], ["Si", -3.48, 0.31, 10.75], ["Si", -3.37, 2.94, 10.74], ["Si", -2.35, 0.96, 12.82], ["Si", -2.46, 6.46, 12.42], ["Si", -5.1, -4.83, 16.86], ["Si", -0.95, 4.43, 10.6], ["Si", -6.12, -5.81, 14.95], ["Si", 0.2, 5.2, 12.9], ["Si", -4.63, -2.04, 17.28], ["Si", -5.88, -1.7, 6.27], ["Si", -7.11, -3.88, 4.0], ["Si", -3.64, -3.85, 15.1], ["Si", -3.68, -1.2, 15.15], ["Si", -2.61, -3.82, 17.33], ["Si", -7.16, -1.29, 4.21], ["Si", -0.89, 0.09, 14.7], ["Si", -0.95, 2.75, 14.98], ["Si", -4.75, -3.06, 4.27], ["Si", -4.79, 2.33, 3.9], ["Si", -5.76, -6.19, 10.54], ["Si", -1.84, 3.14, 4.72], ["Si", -3.55, 0.59, 2.29], ["Si", -8.5, -9.32, 6.84], ["Si", -2.32, 0.84, 4.42], ["Si", -7.74, -6.62, 9.13], ["Si", -6.48, -8.12, 7.54], ["Si", -6.77, -5.01, 7.39], ["Si", -4.36, -7.15, 8.11], ["Si", -4.7, -1.88, 8.62], ["Si", -11.56, -4.32, 12.8], ["Si", -8.37, 4.23, 5.93], ["Si", -8.07, 6.79, 6.21], ["Si", -7.56, 4.91, 9.07], ["Si", -11.73, -1.75, 12.87], ["Si", -9.24, 0.04, 12.6], ["Si", -10.55, -3.7, 10.72], ["Si", -10.52, -1.12, 10.73], ["Si", -9.2, -3.1, 12.95], ["Si", -9.37, 2.6, 12.78], ["Si", -5.75, 5.06, 15.21], ["Si", -8.1, 0.4, 10.54], ["Si", -8.2, 2.95, 10.61], ["Si", -6.86, 0.98, 12.8], ["Si", -6.7, 6.52, 12.99], ["Si", -5.81, 4.34, 10.65], ["Si", -5.56, 7.16, 10.02], ["Si", -4.62, 5.16, 12.65], ["Si", -9.64, -2.11, 17.15], ["Si", -7.19, -1.39, 17.18], ["Si", -8.31, -4.21, 14.92], ["Si", -8.43, -1.32, 14.98], ["Si", -7.31, -3.78, 17.14], ["Si", -6.99, 2.3, 17.09], ["Si", -8.72, 1.33, 6.33], ["Si", -6.11, 0.01, 15.01], ["Si", -5.85, 2.65, 14.98], ["Si", -4.9, 0.85, 16.91], ["Si", -9.52, 2.48, 4.11], ["Si", -6.3, 5.48, 7.2], ["Si", -3.39, 4.18, 14.97], ["Si", -3.86, 7.1, 14.62], ["Si", -7.19, 1.21, 4.31], ["Si", -12.03, -6.03, 8.72], ["Si", -5.84, -4.12, 19.19], ["Si", -10.92, -5.37, 6.57], ["Si", -10.05, -7.42, 8.75], ["Si", -9.44, -1.83, 8.56], ["Si", -8.65, -4.07, 6.02], ["Si", -8.38, -1.33, 6.4], ["Si", -6.99, -3.1, 8.68], ["Si", -7.15, 2.16, 8.45], ["Si", 0.74, -2.71, 10.8], ["Si", -13.04, 0.43, 10.7], ["Si", -1.15, -5.04, 6.61], ["Si", -11.8, 0.81, 12.77], ["Si", 0.14, -1.71, 8.56], ["Si", -10.72, 4.15, 10.35], ["Si", 0.93, -1.06, 6.24], ["Si", -9.33, 5.1, 12.03], ["Si", 2.57, 2.73, 8.44], ["Si", -8.19, 8.84, 10.29], ["Si", -13.09, -1.38, 14.97], ["Si", -6.93, 9.2, 12.44], ["Si", 0.04, -5.86, 13.13], ["Si", -9.88, 3.68, 18.05], ["Si", -10.68, -0.12, 14.84], ["Si", -10.63, 2.56, 14.89], ["Si", -9.5, 0.58, 16.93], ["Si", 1.74, -1.75, 13.41], ["Si", -7.85, 7.54, 15.04], ["Si", -8.69, 3.7, 15.99], ["Si", -8.75, 5.49, 14.28], ["Si", -7.56, 5.82, 16.73], ["Si", -6.79, 10.61, 16.88], ["Si", -12.9, -2.11, 10.54], ["Si", -14.03, -4.36, 8.0], ["Si", -5.75, 8.7, 14.59], ["Si", -10.72, -1.47, 19.31], ["Si", -9.4, 5.28, 3.96], ["Si", -14.4, -1.6, 8.54], ["Si", -7.95, 0.19, 18.8], ["Si", -13.11, -1.18, 6.5], ["Si", -11.82, -3.33, 8.59], ["Si", -11.8, 2.27, 8.43], ["Si", -7.77, 6.53, 10.78], ["Si", -11.05, 0.24, 6.24], ["Si", -11.0, 3.09, 5.93], ["Si", -9.49, 0.74, 8.52], ["Si", -9.44, 6.25, 8.43], ["Ti", -1.21, -6.6, 10.95], ["Ti", -2.34, -8.65, 8.78], ["Ti", -1.02, 1.71, 10.84], ["Ti", -2.29, -0.45, 8.67], ["Ti", -3.62, -6.64, 15.39], ["Ti", -1.37, -2.54, 15.33], ["Ti", -2.36, -4.56, 13.05], ["Ti", -3.57, -2.23, 2.12], ["Ti", -6.06, -10.84, 7.06], ["Ti", 2.59, 3.89, 12.94], ["Ti", -1.27, -2.42, 6.52], ["Ti", -2.41, -4.28, 4.49], ["Ti", -3.39, 5.64, 10.22], ["Ti", -6.01, -2.68, 15.19], ["Ti", -7.03, -4.81, 12.8], ["Ti", -3.37, 1.56, 15.01], ["Ti", -4.67, -0.45, 12.92], ["Ti", -2.19, 3.81, 12.85], ["Ti", -8.54, -6.7, 6.66], ["Ti", -3.55, 1.9, 6.49], ["Ti", -4.78, -0.2, 4.38], ["Ti", -3.48, -2.45, 10.86], ["Ti", -4.64, -4.55, 8.69], ["Ti", -10.73, -2.81, 14.95], ["Ti", -8.3, 1.41, 14.81], ["Ti", -7.0, 3.81, 12.96], ["Ti", -8.31, -2.82, 19.29], ["Ti", -4.58, 7.91, 12.34], ["Ti", -10.7, -2.48, 6.43], ["Ti", -4.53, 3.52, 17.12], ["Ti", -7.13, 3.69, 3.63], ["Ti", -8.23, -2.39, 10.79], ["Ti", -9.47, -4.6, 8.54], ["Ti", -5.81, 1.67, 10.67], ["Ti", -7.01, -0.52, 8.44], ["Ti", -11.73, 3.55, 12.73], ["Ti", -8.08, 10.04, 14.58], ["Ti", -9.34, 7.8, 12.44], ["Ti", -10.55, 1.32, 19.28], ["Ti", -11.86, -0.71, 17.13], ["Ti", -13.23, 1.68, 6.41], ["Ti", -10.59, 5.78, 6.19], ["Ti", -10.57, 1.56, 10.66], ["Ti", -11.88, -0.49, 8.59], ["Ti", -9.43, 3.43, 8.14]]}, "notes_on_the_results": {"doubts": ["In the relaxation up to 19% of a cell's atoms on sites moved by over 0.6 Å, so the lattice has partly rebuilt itself, and the name says only how it began.", "A cell changed its shape by 4%, which a film's surroundings might not allow.", "A relaxation stopped early, with forces of up to 0.12 eV/Å and pressures of up to 0.1 GPa."]}, "run_times": ["relaxations with the learned potential PET-MAD, and not DFT, 4 runs (210 atoms): 32 to 225 s each on 4 vCPUs (AMD EPYC, Intel Xeon).", "PBEsol relaxation, in VASP, 12 runs (210 atoms): 601 to 6,151 s each on 32 vCPUs (AMD EPYC, Intel Xeon).", "r²SCAN single point with optical matrix elements, in VASP, 6 runs (210 atoms): 1,858 to 2,865 s each on 32 vCPUs (AMD EPYC).", "PBEsol single point with optical matrix elements, in VASP, 6 runs (210 atoms): 1,251 to 2,515 s each on 32 vCPUs (AMD EPYC).", "LDA single point with optical matrix elements, in VASP, 6 runs (210 atoms): 875 to 2,085 s each on 32 vCPUs (AMD EPYC, Intel Xeon)."]}